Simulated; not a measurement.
{"formula": "BaV7O9", "space_group": "P4/mmm", "property": "relaxed structure and formation energy", "method": {"name": "r²SCAN+U (U = 1 eV on V)", "program": "dft", "known_error": "On oxides and halides with a U in our tests, it missed measured formation enthalpies by 0.03 eV per atom and volumes by 1% on average. Its competing phases and elements may have used one too. Put on one zero, their energies agreed within 0.13 meV per atom in nine of ten, but about one magnetic run in fifty ended in another state."}, "notes": ["A learned potential took the relaxation's first steps, and DFT finished it. No distortion of lower symmetry was looked for, except any that an order of spins or orbitals brings, so the crystal may be unstable against one.", "The hull is built from a list of measured and predicted phases of these elements, in the same method. Most of those were relaxed by a learned potential and then loosely by DFT, which in a few left the potential's cell as it was.", "The energies of the metals with a U, and of O₂, F₂ and Cl₂, each have a shift that is fitted to measured formation enthalpies.", "The states at the Fermi level are averaged over about 0.1 eV.", "A label such as V1 counts that element's sites, in the structure's order.", "The formation energy is relative to bcc Ba, V's fitted energy and O₂'s fitted energy.", "Our list of phases has no other structure of this formula, so none was compared.", "r²SCAN+U can choose the wrong magnetic order, or give one to a crystal that really has none."], "caution": "Some of these results are doubtful; see the notes after them.", "values": {"formation_energy_eV_per_atom": -2.205, "energy_above_hull_meV_per_atom": 186, "band_gap_eV": 0.0, "states_at_fermi_level_per_eV_per_atom": 0.13, "unenhanced_sommerfeld_coefficient_mJ_per_K2_per_mol_of_atoms": 0.32, "density_g_per_cm3": 5.52, "volume_Å3_per_atom": 11.28, "magnetic_order": "antiferromagnetic", "kind_of_order_is_decided_in_this_method": false, "net_moment_μB_per_formula_unit": 0.0, "dimensions_of_bonding": 3, "is_polar": false, "nearest_neighbours_Å": {"V–O": 1.91, "Ba–O": 2.82}, "neighbours": {"Ba": "12 O (4 at 2.82 and 8 at 2.89 Å) [BaO₁₂ cuboctahedron]", "V1 and V3": "4 O at 1.91 to 2.01 Å and 8 V at 2.82 to 2.86 Å", "V2": "5 O (1 at 1.96 and 4 at 2.00 Å) and 4 V at 2.86 Å [VO₅ square pyramid]", "O1": "2 V at 1.96 Å (180° apart) and 4 Ba at 2.82 Å", "O2 and O3": "4 V at 2.00 to 2.01 Å", "O4": "3 V (1 at 1.91 and 2 at 2.00 Å) and 2 Ba at 2.89 Å"}, "shortest_distances_of_other_pairs_Å": {"Ba–V": 3.44, "Ba–Ba": 3.99}, "lowest_mixture_of_other_formulas": [{"formula": "BaV10O15", "space_group": "Cmce", "share_of_atoms": 0.785, "formation_energy_eV_per_atom": -2.559, "structure_is_from": "the Materials Project"}, {"formula": "Ba3V2O8", "space_group": "R-3m", "share_of_atoms": 0.124, "formation_energy_eV_per_atom": -3.077, "structure_is_from": "the Materials Project"}, {"formula": "V", "share_of_atoms": 0.091}], "energy_above_that_mixture_meV_per_atom": 186}, "structure": {"cell": {"a": 3.992, "c": 12.031}, "sites": [["Ba", "1a", 0, 0, 0], ["V", "1d", 0.5, 0.5, 0.5], ["V", "2h", 0.5, 0.5, 0.163], ["V", "4i", 0, 0.5, 0.3331], ["O", "1c", 0.5, 0.5, 0], ["O", "2e", 0, 0.5, 0.5], ["O", "2g", 0, 0, 0.3361], ["O", "4i", 0, 0.5, 0.174]], "relaxed_in": "r²SCAN+U (U = 1 eV on V)", "before_relaxation": {"source": "a guess, made by putting other elements into another crystal's structure, and relaxing or resizing it with learned potentials", "space_group": "P4/mmm", "cell": {"a": 3.906, "c": 11.842}, "sites": [["Ba", "1a", 0, 0, 0], ["V", "1d", 0.5, 0.5, 0.5], ["V", "2h", 0.5, 0.5, 0.1697], ["V", "4i", 0, 0.5, 0.3336], ["O", "1c", 0.5, 0.5, 0], ["O", "2e", 0, 0.5, 0.5], ["O", "2g", 0, 0, 0.3364], ["O", "4i", 0, 0.5, 0.1722]]}}, "notes_on_the_results": {"notes": ["The relaxed crystal is itself among the listed phases, one built by analogy with a form of BaNb₇O₉.", "The lowest calculated mixture of competing phases rests on the fitted energy of V, with which that metal's compounds are usually off by 0.1 eV for each of its atoms, and seldom by over 0.3. Alloys and other metal-rich compounds of V are left out in r²SCAN+U, and one of them might lower the mixture.", "The magnetic order is undecided, since the states that were compared may fill their orbitals differently.", "In its magnetic order, a distortion shifts atoms by up to 0.04 Å, which is averaged out in the structure that is given. Before that averaging, half of V3 has 4 O (1 at 1.90, 2 at 2.00 and 1 at 2.04 Å) and half has 4 O (1 at 1.93, 1 at 1.98 and 2 at 2.00 Å).", "Occupations of the d shells' natural orbitals, out of 1 for each spin, with U = 1 eV on V: V1, majority 0.86 × 2, 0.44, 0.34, 0.24 and minority 0.27, 0.21, 0.14 × 2, 0.11; V2, majority 0.92, 0.81, 0.40, 0.30, 0.25 and minority 0.25, 0.21, 0.12, 0.11, 0.10; V3, majority 0.90, 0.87, 0.41, 0.28, 0.22 and minority 0.30, 0.23, 0.13 × 2, 0.10.", "The electrons with a U may settle in several states, and this is the lowest that a search found in this cell.", "The crystal comes out as a metal with its U, which suits insulators: a U favours moments, and an order of charges or orbitals that would open a gap can be missed."]}, "run_times": {"relaxation_and_ground_state": ["The learned potential PET-OMat, first guess at the structure, which DFT may not use (17 atoms): 7 s on 4 vCPUs (AMD EPYC).", "r²SCAN+U single point, 3 runs (17 atoms, 50 k-points, spin-polarised): 34 s to 3.9 min each on 4 vCPUs (AMD EPYC), summing to 5.1 min.", "r²SCAN+U single point (34 atoms, 72 k-points, spin-polarised, light settings): 3.2 min on 16 vCPUs (AMD EPYC).", "r²SCAN+U search for the lowest filling of the orbitals, 3 runs (16 k-points, spin-polarised, light settings): from 28 s (34 atoms) to 3.7 min (17 atoms) on 4 vCPUs (AMD EPYC), summing to 5.3 min.", "r²SCAN+U single point, 66 runs: from 10 s (17 atoms, 128 k-points, light settings) to 97 s (17 atoms, 144 k-points, spin-polarised, light settings) on 4 vCPUs (AMD EPYC), summing to 41 min.", "r²SCAN+U single point, 37 runs (spin-polarised): from 13 s (34 atoms, 64 k-points, light settings) to 2.3 min (34 atoms, 72 k-points, light settings) on 16 vCPUs, summing to 21 min.", "r²SCAN+U relaxation, 16 runs: from 13 s (17 atoms, 243 k-points, 7 steps) to 6.2 min (34 atoms, 100 k-points, spin-polarised, 11 steps) on 16 vCPUs (AMD EPYC), summing to 20 min.", "r²SCAN+U single point with band energies (34 atoms, 242 k-points, bands at 77 k-points, spin-polarised): 98 s on 16 vCPUs (AMD EPYC).", "Together these used 16 vCPU-hours."]}}